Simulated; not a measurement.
{"formula": "Sc4SiCSb", "space_group": "Cmcm", "property": "Mössbauer parameters", "of": {"nucleus": "121Sb"}, "method": {"name": "r²SCAN", "program": "dft", "known_error": "In our tests its isomer shifts missed 16 measured ones by 0.5 mm/s on average, and its quadrupole couplings missed 83 measured ones of various elements, three of them Sb's, by 10% in the median."}, "notes": ["The parameters are for atoms at rest. Velocities are for the γ ray of 37.13 keV. The coupling is eQVzz, for the ground level's tabulated quadrupole moment Q of −543 mb (Stone, IAEA, INDC(NDS)-0833, 2021).", "The isomer shift is against InSb, from the density at the nucleus by a straight line that is fitted to the measured shifts of 16 sites. In our tests that line put InSb itself at +0.47 mm/s, and not at zero. How well it ranks similar crystals hasn't been tested.", "Spin–orbit coupling is left out, which can move the gradients at and beside Sb. In our tests it moved some heavy elements' by next to nothing, and Bi's in Bi₂Se₃ by over half."], "structure": {"cell": {"a": 6.2, "b": 14.437, "c": 6.211}, "sites": [["Sc", "4c", 0, 0.0864, 0.25], ["Sc", "4c", 0, 0.4037, 0.25], ["Sc", "8d", 0.25, 0.25, 0], ["Si", "4c", 0, 0.8874, 0.25], ["C", "4c", 0, 0.2467, 0.25], ["Sb", "4c", 0, 0.6038, 0.25]], "relaxed_in": "r²SCAN", "starting_structure": "a calculated one from the Alexandria database"}, "values": {"sites": {"Sb": {"isomer_shift_mm_per_s": 1.78, "quadrupole_coupling_mm_per_s": 3.19, "Vzz_1e21_V_per_m2": -7.28, "asymmetry": 0.17, "Vzz_axis": "along b (towards a neighbouring Sc)"}}}, "ground_state": {"method": "r²SCAN", "program": "dft", "energy_above_hull_meV_per_atom": 27, "magnetic_order": "none"}, "notes_on_the_results": {"notes": ["By Löwdin's projections, Sb's valence shell holds 1.57 s and 4.10 p electrons, of which the p orbital along the axis of Vzz holds 1.39 electrons, and the two across it 1.35 each on average. These counts move charge from anions to cations, so they compare only between sites with like neighbours, and to about 0.03 electron. In our tests an imbalance of under 0.2 electron followed the gradient poorly. In a few test crystals an s electron was worth about −19 mm/s of shift, and a p electron +1."]}, "run_times": {"this_property": ["r²SCAN single point with electric field gradients, 2 runs (14 atoms): 12 s (320 k-points) and 22 s (768 k-points) on 16 vCPUs (AMD EPYC).", "r²SCAN single point (14 atoms, 320 k-points): 16 s on 16 vCPUs (AMD EPYC).", "Together these used 13 vCPU-minutes."]}}